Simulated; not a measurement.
{"material": "amorphous SiO₂/largely crystalline HfO₂ with an oxide layer of 75% Ca and 25% Sc", "family": "dipole layers between amorphous silica and largely crystalline hafnia", "design": {"dopant": "Ca", "codopant": "Sc", "share": 25}, "added_cations_1e14_per_cm2": {"Ca": 5.44, "Sc": 1.81}, "method": "Learned potentials made this structure. NEP89 quenched the two films, and PET-MAD relaxed them, and then, with every mass set to 25 u, melted the middle of the stack at 5000 K, held it at 3200 K for 4.5 ps, cooled it to 1400 K in 9 ps and then to 100 K, and relaxed it. r²SCAN at 500 eV (PAW, Γ point, dipole correction) then relaxed it for up to 12 steps, towards 0.12 eV/Å. Atoms tagged 0 stayed where the potentials put them, and those tagged 2 moved as one body. The undoped stacks' and crystalline oxides' values were calculated beforehand in the DFT code, with the same PAW files. A threshold shift is the vacuum step of a blank, which is the same stack with a layer of HfO₂, less this stack's.", "check_against_measurements": "This method missed its check: for six elements, differences between mean shifts were 0.32 V off, where 0.25 was allowed and predicting no change gives 0.44. That supports a large change's direction, and not its size. The other quantities are unchecked. No measured shift was compared for Ca. Measured with Sc alone, in other stacks: −0.05 V for a whole film of its oxide, with fixed charge taken out (Adachi et al., ECS Transactions 11(4), 157, 2007).", "limits": "There is no silicon channel, gate metal or fixed charge, and the layer was put at the interface by hand. The potentials have no explicit long-range electrostatics. PET-MAD's energies favour large dipoles more than r²SCAN's do, so it probably exaggerates differences between layers. The slab's free faces can set its gap. The melt's height is fixed by an assumed volume for each oxide, which the added thickness mostly repeats.", "note": "This is one small glass. Its step scatters from glass to glass by 0.6 to 1.2 V, depending on the layer, so only the mean of many is a prediction. A state's shares are as the DFT code divides it among the atoms, and another division would give other shares.", "zero_of_the_shifts": "The blank only adds HfO₂ to HfO₂, which should shift nothing, yet its vacuum step lies 0.26 ± 0.05 V from that of the stack with no layer, for an unknown cause. So the zero of these shifts is unsure by about that much, and those from the blank were mostly more negative than the measured ones.", "threshold_shift_of_all_cells_V": {"mean": -0.64, "standard_error": 0.078, "cells": 128, "mean_from_the_stack_with_no_layer": -0.376}, "r2SCAN": {"vacuum_step_hafnia_less_silica_eV": -2.073, "slab_gap_eV": 3.68, "highest_filled_state_shares": {"O": 0.95, "Si": 0.03, "Hf": 0.0, "Sc": 0.0, "Ca": 0.01}, "lowest_empty_state_shares": {"O": 0.39, "Si": 0.0, "Hf": 0.61, "Sc": 0.0, "Ca": 0.0}, "threshold_shift_V": 0.481, "largest_force_left_eV_per_angstrom": 0.114, "dopants": {"Ca": {"effective_coordination_number": 4.47, "oxygen_bond_angstrom": 2.331, "share_of_its_oxygens_on_Si": 0.64, "share_of_its_oxygens_on_Hf": 0.48}, "Sc": {"effective_coordination_number": 5.15, "oxygen_bond_angstrom": 2.068, "share_of_its_oxygens_on_Si": 0.2, "share_of_its_oxygens_on_Hf": 0.8}}, "Si_O_Si_bridges": 42, "oxygens_on_one_Si": 12, "O_O_bonds": 0}, "structure_from_the_learned_potentials": {"cell_angstrom": [10.5, 10.5, 28.0], "elements": "O O O Si O Si O Si O O O Si Si O Si O Si O O Si O O O Si Si O O O Si Si O Si O Si O Si O Si O Si O O Si O Si O O O O Si O O O O O O O O O O Si O Si O Si O O O O O Si O O O O O Hf O Hf Hf Hf Hf O O O O Hf O O Hf O O Hf O O Hf O O Hf O O O Hf O O O O Hf O Hf Hf O O O Hf O Hf O Hf O Hf O O Hf O O O O O O O O O O Hf Hf O Hf O Hf O O Hf O O Sc O O Ca Ca Sc O O Ca O Ca O O Ca O Ca", "tags": "00010110010111000001011011011100011010101001101101001010110000110101000111112111221121212222221222112111212122122211121211122221211211212212211211111111111111111", "positions_angstrom": [[5.747, 2.725, 7.416], [1.735, 3.892, 5.448], [0.318, 4.396, 7.594], [6.332, 2.908, 8.898], [6.294, 5.914, 7.276], [3.803, 4.365, 10.201], [2.515, 4.276, 9.201], [0.259, 4.372, 5.967], [9.318, 0.576, 5.186], [6.911, 4.793, 12.07], [5.131, 6.697, 5.18], [9.627, 9.866, 10.616], [0.975, 4.836, 9.059], [2.165, 8.09, 14.463], [8.843, 1.992, 5.846], [10.344, 5.91, 5.563], [7.461, 5.685, 8.378], [9.013, 8.357, 5.826], [1.593, 8.544, 7.55], [6.552, 10.432, 10.247], [6.5, 4.325, 5.225], [5.607, 9.222, 9.561], [9.741, 9.859, 12.218], [5.953, 2.95, 5.827], [1.416, 8.065, 9.095], [6.29, 7.391, 12.053], [3.918, 0.04, 8.413], [0.089, 4.274, 10.255], [9.454, 6.256, 13.356], [4.223, 8.974, 8.748], [9.634, 3.344, 5.356], [9.035, 6.769, 6.028], [1.346, 0.962, 8.218], [3.008, 4.041, 13.12], [7.053, 2.754, 13.892], [6.416, 5.857, 5.647], [0.25, 8.849, 9.933], [2.049, 9.017, 6.067], [6.747, 1.404, 9.472], [10.226, 0.905, 8.249], [7.255, 6.372, 9.81], [4.352, 7.884, 7.519], [3.193, 3.701, 6.176], [1.132, 6.491, 9.13], [7.249, 6.292, 11.417], [0.735, 9.336, 5.21], [2.953, 8.443, 9.726], [3.315, 3.61, 11.601], [9.304, 1.963, 7.415], [7.306, 4.315, 13.599], [8.743, 6.346, 7.6], [9.842, 10.011, 7.522], [0.546, 6.273, 13.543], [4.4, 3.028, 5.262], [8.016, 9.64, 10.307], [3.531, 5.275, 6.657], [5.081, 3.435, 9.764], [4.255, 5.849, 10.465], [7.236, 1.981, 5.511], [2.794, 10.474, 6.175], [9.833, 9.723, 5.922], [7.792, 6.409, 5.072], [1.979, 6.505, 14.347], [3.007, 5.735, 13.245], [3.943, 6.858, 6.283], [9.892, 0.84, 9.864], [7.516, 4.09, 8.695], [8.817, 6.632, 11.9], [2.828, 7.73, 5.469], [3.059, 2.506, 7.298], [2.815, 0.906, 7.527], [6.019, 0.146, 11.748], [6.692, 5.231, 14.777], [2.591, 5.989, 18.372], [9.605, 1.982, 14.181], [3.506, 0.585, 17.906], [0.49, 5.763, 22.497], [5.588, 6.246, 17.853], [0.737, 2.412, 15.062], [0.368, 1.485, 18.847], [2.241, 8.428, 21.392], [7.488, 5.764, 22.497], [9.188, 10.322, 15.738], [8.162, 5.812, 17.373], [7.49, 7.016, 20.914], [5.81, 2.759, 19.212], [9.239, 8.427, 21.395], [8.027, 2.74, 16.864], [7.487, 4.292, 21.11], [5.736, 3.176, 21.399], [0.488, 9.542, 21.11], [9.237, 4.616, 22.924], [7.49, 0.512, 22.503], [7.487, 1.766, 20.922], [2.094, 2.918, 19.282], [0.489, 0.511, 22.504], [5.744, 9.864, 22.925], [2.239, 4.614, 22.927], [7.989, 1.354, 15.326], [9.279, 7.991, 19.192], [7.492, 9.545, 21.106], [5.767, 8.346, 19.341], [7.301, 7.157, 18.711], [0.671, 2.557, 17.187], [5.734, 1.808, 22.876], [3.597, 3.502, 17.158], [2.237, 7.056, 22.865], [1.83, 4.486, 17.298], [5.739, 7.059, 22.867], [3.988, 5.764, 22.495], [9.317, 4.236, 17.375], [3.985, 4.291, 21.107], [9.237, 9.863, 22.928], [9.24, 1.806, 22.876], [2.556, 9.961, 16.55], [9.078, 0.446, 18.814], [5.676, 9.612, 16.123], [2.236, 1.804, 22.878], [0.727, 7.156, 18.74], [5.736, 4.618, 22.921], [3.913, 2.256, 18.692], [9.2, 3.01, 19.165], [4.021, 8.551, 17.048], [2.237, 3.174, 21.402], [0.488, 7.015, 20.912], [3.989, 7.016, 20.912], [2.241, 9.862, 22.923], [0.229, 5.201, 18.435], [9.241, 7.057, 22.869], [4.118, 0.045, 15.34], [2.275, 8.325, 19.316], [0.489, 1.764, 20.92], [0.931, 10.414, 17.858], [6.658, 0.144, 14.543], [9.237, 3.176, 21.401], [4.072, 7.363, 18.667], [3.986, 1.765, 20.92], [5.742, 8.428, 21.393], [0.116, 4.375, 15.868], [3.991, 0.511, 22.503], [3.993, 9.544, 21.109], [1.487, 0.568, 15.157], [7.517, 1.735, 18.654], [0.489, 4.291, 21.11], [1.519, 3.386, 13.458], [9.499, 9.396, 17.481], [4.084, 3.439, 14.136], [6.696, 0.621, 17.186], [4.09, 7.418, 11.803], [7.37, 9.106, 12.962], [7.414, 6.937, 15.661], [2.387, 5.638, 15.679], [8.867, 7.402, 14.356], [5.096, 1.422, 13.481], [0.448, 8.046, 17.004], [10.119, 3.131, 11.933], [7.506, 8.418, 17.165], [6.048, 8.081, 14.922], [4.706, 4.932, 15.813], [8.952, 4.69, 13.578], [0.172, 9.333, 14.221]]}, "structure_after_r2SCAN": {"cell_angstrom": [10.5, 10.5, 28.0], "elements": "O O O Si O Si O Si O O O Si Si O Si O Si O O Si O O O Si Si O O O Si Si O Si O Si O Si O Si O Si O O Si O Si O O O O Si O O O O O O O O O O Si O Si O Si O O O O O Si O O O O O Hf O Hf Hf Hf Hf O O O O Hf O O Hf O O Hf O O Hf O O Hf O O O Hf O O O O Hf O Hf Hf O O O Hf O Hf O Hf O Hf O O Hf O O O O O O O O O O Hf Hf O Hf O Hf O O Hf O O Sc O O Ca Ca Sc O O Ca O Ca O O Ca O Ca", "tags": "00010110010111000001011011011100011010101001101101001010110000110101000111112111221121212222221222112111212122122211121211122221211211212212211211111111111111111", "positions_angstrom": [[5.747, 2.725, 7.416], [1.735, 3.892, 5.448], [0.318, 4.396, 7.594], [6.348, 2.916, 8.883], [6.294, 5.914, 7.276], [3.844, 4.438, 10.108], [2.543, 4.337, 9.127], [0.259, 4.372, 5.967], [9.318, 0.576, 5.186], [6.955, 4.935, 11.997], [5.131, 6.697, 5.18], [9.658, 9.904, 10.606], [0.998, 4.874, 9.028], [2.405, 8.227, 13.801], [8.843, 1.992, 5.846], [10.344, 5.91, 5.563], [7.461, 5.685, 8.378], [9.013, 8.357, 5.826], [1.593, 8.544, 7.55], [6.571, 10.448, 10.207], [6.5, 4.325, 5.225], [5.631, 9.234, 9.528], [9.79, 9.957, 12.2], [5.953, 2.95, 5.827], [1.428, 8.086, 9.094], [6.311, 7.518, 12.008], [3.918, 0.04, 8.413], [0.123, 4.325, 10.23], [9.569, 6.4, 13.182], [4.237, 8.98, 8.73], [9.634, 3.344, 5.356], [9.035, 6.769, 6.028], [1.346, 0.962, 8.218], [3.156, 4.113, 12.964], [7.191, 2.923, 13.779], [6.416, 5.857, 5.647], [0.277, 8.889, 9.936], [2.049, 9.017, 6.067], [6.773, 1.412, 9.436], [10.226, 0.905, 8.249], [7.237, 6.451, 9.754], [4.352, 7.884, 7.519], [3.193, 3.701, 6.176], [1.124, 6.523, 9.115], [7.264, 6.431, 11.354], [0.735, 9.336, 5.21], [2.964, 8.469, 9.71], [3.369, 3.614, 11.465], [9.304, 1.963, 7.415], [7.454, 4.48, 13.485], [8.743, 6.346, 7.6], [9.842, 10.011, 7.522], [0.666, 6.388, 13.269], [4.4, 3.028, 5.262], [8.047, 9.669, 10.301], [3.531, 5.275, 6.657], [5.109, 3.478, 9.72], [4.292, 5.919, 10.378], [7.236, 1.981, 5.511], [2.794, 10.474, 6.175], [9.833, 9.723, 5.922], [7.792, 6.409, 5.072], [2.121, 6.675, 13.974], [3.144, 5.783, 13.011], [3.943, 6.858, 6.283], [9.907, 0.879, 9.862], [7.516, 4.09, 8.695], [8.836, 6.819, 11.788], [2.828, 7.73, 5.469], [3.059, 2.506, 7.298], [2.815, 0.906, 7.527], [6.039, 0.185, 11.699], [6.91, 5.42, 14.681], [2.849, 6.379, 18.14], [9.77, 2.197, 14.01], [3.772, 1.008, 17.795], [0.777, 6.226, 22.282], [5.883, 6.665, 17.623], [0.881, 2.604, 14.942], [0.604, 1.94, 18.689], [2.528, 8.89, 21.177], [7.775, 6.227, 22.282], [9.443, 10.641, 15.586], [8.406, 6.172, 17.245], [7.777, 7.479, 20.698], [6.088, 3.215, 19.004], [9.526, 8.89, 21.18], [8.33, 3.053, 16.66], [7.774, 4.755, 20.894], [6.023, 3.639, 21.184], [0.775, 10.005, 20.894], [9.524, 5.079, 22.709], [7.777, 0.974, 22.288], [7.774, 2.228, 20.706], [2.376, 3.372, 19.085], [0.776, 0.973, 22.288], [6.03, 10.327, 22.71], [2.526, 5.076, 22.712], [8.156, 1.602, 15.171], [9.586, 8.404, 18.962], [7.778, 10.008, 20.891], [6.039, 8.764, 19.124], [7.588, 7.585, 18.515], [0.966, 2.938, 17.018], [6.021, 2.271, 22.66], [3.851, 3.93, 16.927], [2.524, 7.519, 22.65], [2.06, 4.871, 17.045], [6.026, 7.522, 22.652], [4.274, 6.226, 22.28], [9.557, 4.609, 17.162], [4.272, 4.753, 20.892], [9.524, 10.325, 22.712], [9.527, 2.269, 22.66], [2.77, 10.326, 16.54], [9.322, 0.877, 18.628], [5.886, 9.885, 15.993], [2.523, 2.266, 22.663], [1.04, 7.568, 18.506], [6.023, 5.081, 22.706], [4.183, 2.718, 18.478], [9.46, 3.445, 18.967], [4.215, 8.883, 16.894], [2.524, 3.636, 21.187], [0.775, 7.478, 20.697], [4.276, 7.479, 20.697], [2.528, 10.324, 22.707], [0.481, 5.635, 18.158], [9.528, 7.52, 22.654], [4.324, 0.345, 15.238], [2.572, 8.743, 19.099], [0.776, 2.226, 20.705], [1.167, 10.826, 17.81], [6.87, 0.32, 14.416], [9.524, 3.638, 21.186], [4.358, 7.698, 18.486], [4.273, 2.227, 20.705], [6.028, 8.89, 21.178], [0.308, 4.669, 15.64], [4.278, 0.974, 22.288], [4.28, 10.006, 20.894], [1.679, 0.786, 15.072], [7.758, 2.137, 18.439], [0.776, 4.753, 20.895], [1.685, 3.486, 13.359], [9.78, 9.821, 17.331], [4.278, 3.615, 13.978], [6.913, 0.975, 17.021], [4.114, 7.56, 11.705], [7.475, 9.211, 12.876], [7.571, 7.162, 15.552], [2.53, 6.02, 15.424], [9.058, 7.526, 14.251], [5.224, 1.56, 13.384], [0.865, 8.545, 16.766], [10.225, 3.088, 11.834], [7.789, 8.791, 16.953], [6.177, 8.286, 14.844], [4.828, 5.323, 15.456], [9.086, 4.832, 13.403], [0.418, 9.482, 14.13]]}, "run_times": ["melt and quench of 2 cells with the learned potential PET-MAD, 64 runs (161 atoms): 2,062 to 7,058 s each on 4 vCPUs (AMD EPYC, Intel Xeon).", "r²SCAN relaxation, 128 runs (161 atoms): 92 to 856 s each on 16 vCPUs (AMD EPYC, Intel Xeon).", "HSE06 single point, 4 runs (161 atoms): 427 to 442 s each on 16 vCPUs (AMD EPYC)."]}